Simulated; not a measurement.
{"formula": "Ba3YMo2O9", "space_group": "Cm", "property": "orbital make-up of the electronic states", "method": {"name": "r²SCAN+U (U = 2.7 eV on Mo), with Löwdin's projections of the states", "program": "our DFT code", "known_error": "In our tests on eleven compounds of Cr to Ni, VASP's U, which acts on other orbitals than our DFT code's, gave the d states 1 to 9 points more of the valence edge, in one made the lowest empty state another band's, and moved the d states' centre up by up to 0.4 eV and the anion's p down by up to 0.6 in the five where those were compared, while another choice of orbitals often changes a share by 10 to 60% of itself."}, "notes": ["Our DFT code projects the states on free atoms' orbitals, made orthogonal by Löwdin's method, and our own script averages over energy, so counts and shares are approximate.", "A shell's centre is the mean energy of the middle 80% of its filled states, over all its element's atoms, and its marks are the means around their 10% and 90% points. Its count includes its share of the bonds, so a formally empty shell has one too.", "What a shell has below the lowest energy that is counted, as in the 2s bands of N, O and F, is left out, so its count can be short.", "Energies are from the valence-band top, and states are counted down to −12 eV, or −17 for Ba 5p. A shell may have gaps between its marks, so its centre is a mean and needn't be a level. Weight in a distant band can pull a mark far out, and the centre too.", "The U lowers the filled states of the shell that it acts on and raises the empty ones, so these figures depend on its size.", "The shares of the highest filled and the lowest empty state are means over any states that are degenerate with them. Those within 0.3 eV can differ, since a flatter band nearby can outweigh that state.", "The rest of the states lies in shells that aren't named, such as most elements' outer s, or in no orbital, as between the atoms. Most metals' empty p shells aren't projected on, so their neighbours' counts and shares take in part of that weight.", "The empty d shell of Ba is projected on for the shares, and not for the counts.", "The d shells of Ba and Y are wide enough to take in part of the neighbours' states, so their weight in the filled states can be too high.", "These states are calculated without spin–orbit coupling, which would split Ba 5p.", "The remaining notes are on the crystal's structure and ground state.", "The gap in r²SCAN+U may be too narrow, but a U on Mo or W can also open a gap in a crystal that is really a metal.", "r²SCAN+U can choose the wrong magnetic order, or give one to a crystal that really has none.", "With a U, an order of the d orbitals can distort a crystal far more than it really does."], "caution": "The crystal's structure or ground state is in some doubt; see the notes after the results.", "values": {"filled_shells": {"Ba 5p": {"electrons_per_atom": 5.9, "centre_eV": -12.32, "lower_mark_eV": -12.6, "upper_mark_eV": -11.4}, "Y 4d": {"electrons_per_atom": 1.3, "centre_eV": -3.89, "lower_mark_eV": -5.6, "upper_mark_eV": -2.0}, "Mo 4d": {"electrons_per_atom": 3.6, "centre_eV": -4.38, "lower_mark_eV": -6.2, "upper_mark_eV": -0.3}, "O 2p": {"electrons_per_atom": 5.0, "centre_eV": -3.55, "lower_mark_eV": -5.6, "upper_mark_eV": -2.1}}, "shares_within_0.3_eV_of_the_valence_band_top_percent": {"Mo 4d": 50, "O 2p": 42, "Ba 5d": 4, "Y 4d": 2, "the rest": 3}, "shares_within_0.3_eV_of_the_conduction_band_bottom_percent": {"Mo 4d": 64, "O 2p": 25, "Ba 5d": 5, "Y 4d": 3, "the rest": 3}, "shares_of_the_highest_filled_state_percent": {"O 2p": 49, "Mo 4d": 45, "Ba 5d": 2, "the rest": 3}, "shares_of_the_lowest_empty_state_percent": {"Mo 4d": 65, "O 2p": 22, "Ba 5d": 6, "Y 4d": 3, "the rest": 4}}, "structure": {"cell": {"a": 10.206, "b": 5.887, "c": 7.222, "beta": 90.05}, "sites": [["Ba", "2a", 0, 0, 0], ["Ba", "2a", 0.3293, 0, 0.3373], ["Ba", "2a", 0.664, 0, 0.6736], ["Y", "2a", 0.9982, 0, 0.5045], ["Mo", "2a", 0.3306, 0, 0.8421], ["Mo", "2a", 0.664, 0, 0.164], ["O", "2a", 0.169, 0, 0.6811], ["O", "2a", 0.5115, 0, 0.0056], ["O", "2a", 0.8158, 0, 0.3196], ["O", "4b", 0.0826, 0.2643, 0.3204], ["O", "4b", 0.2501, 0.2487, 0.0067], ["O", "4b", 0.4074, 0.2371, 0.6832]], "relaxed_in": "r²SCAN+U (U = 2.7 eV on Mo)", "starting_structure": "a calculated one from the Alexandria database"}, "ground_state": {"method": "r²SCAN+U", "program": "our DFT code", "energy_above_hull_meV_per_atom": 0, "magnetic_order": "antiferromagnetic"}, "notes_on_the_results": {"notes": ["The highest energy at which Ba 5p holds most of the states is −12.04 eV, and the next band begins 5.45 eV above that.", "The remaining notes are on the crystal's structure and ground state.", "The crystal's relaxation began in space group P-3m1 with 15 atoms in the primitive cell, and didn't keep that symmetry.", "The electrons with a U may settle in several states, and this is the lowest that a search found in this cell."]}, "run_times": {"this_property": ["Our DFT code, r²SCAN+U single point with density of states, 2 runs (30 atoms, 60 k-points, 480-point k-mesh for the density of states, spin-polarised): 17 min each on 16 vCPUs (Intel Xeon).", "Of these, the runs added for the analysis of the shells (methods run: r²SCAN+U) used 4.4 vCPU-hours.", "Of these, the runs added for the analysis of the band edges (methods run: r²SCAN+U) used 4.6 vCPU-hours.", "A calculation may also rest on runs that weren't added for it."]}}